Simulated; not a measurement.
{"formula": "Cs2Ba2USe6", "space_group": "C2/m", "property": "Bader charges", "method": {"name": "r²SCAN+rVV10, with Bader's analysis of the density", "program": "our DFT code", "known_error": "In our tests on over 100 crystals, our DFT code's and VASP's mean charges of an element differed by 0.01 e in the median, and by about 0.3 e at most, in perchlorates, where our DFT code's match a calculation with all the electrons."}, "notes": ["A Bader charge is not an oxidation state: in a salt it's usually smaller, and in an alloy it also counts how the atoms share the space.", "Our own script averages the atoms' charges, and gives any maximum of the density on a bond between two like atoms of a non-metal or metalloid to those atoms.", "The values leave out spin–orbit coupling.", "The remaining notes are on the crystal's structure and ground state.", "With spin–orbit coupling a gap in r²SCAN+rVV10 is usually too narrow, so it needn't be nearer the real one than the gap without."], "caution": "The crystal's structure or ground state is in some doubt; see the notes after the results.", "values": {"mean_charges_e": {"Cs": 0.8, "Ba": 1.44, "U": 2.02, "Se": -1.08}, "mean_basin_volumes_Å3": {"Cs": 40.5, "Ba": 28.8, "U": 18.9, "Se": 41.4}}, "structure": {"cell": {"a": 7.98, "b": 13.345, "c": 8.664, "beta": 108.44}, "sites": [["Cs", "4g", 0, 0.1809, 0], ["Ba", "4h", 0, 0.3367, 0.5], ["U", "2c", 0, 0, 0.5], ["Se", "4i", 0.2077, 0, 0.3069], ["Se", "8j", 0.2075, 0.1425, 0.6901]], "relaxed_in": "r²SCAN+rVV10", "starting_structure": "a calculated one from the Alexandria database"}, "ground_state": {"method": "r²SCAN+rVV10", "program": "our DFT code", "energy_above_hull_meV_per_atom": 72, "magnetic_order": "none"}, "notes_on_the_results": {"notes": ["The basins leave out 7% of the cell, where the density is under 0.001 electrons per bohr³.", "The remaining notes are on the crystal's structure and ground state.", "At its size, the gap in r²SCAN+rVV10 is typically 20 to 40% too narrow, by our tests, and can be under half the real one."]}, "run_times": {"this_property": ["Our DFT code, r²SCAN+rVV10 single point with Bader charges (11 atoms, 100 k-points): 33 s on 16 vCPUs (Intel Xeon)."]}}